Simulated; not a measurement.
{"material": "amorphous La₅₉Nb₄₁ oxide", "nominal_atomic_percent": {"La": 20.27, "Nb": 14.09, "O": 65.64}, "how_its_cells_were_made": "The learned potential PET-MAD-S 1.6 cooled 6 melts of about 99 atoms (starting temperature 3600 to 4300 K) at 79 to 94 K/ps, with its pressure corrected to DFT's, to 45% of their starting temperature, and then to 300 K in a few ps. VASP, in r²SCAN+rVV10 without spin, then relaxed each glass's atoms and volume at 0 K. Springs kept the hot anions from pairing. So fast a quench leaves more disorder than a real glass has, and the composition may really crystallise or unmix.", "cell": "Number 5 of 6. One cell's values scatter about the glass's.", "atoms_in_the_cell": {"La": 20, "Nb": 14, "O": 65}, "structure": {"method": "A learned potential's quench, last relaxed in r²SCAN+rVV10 by our DFT code.", "cubic_cell_side_angstrom": 11.373, "positions_angstrom": {"La": [[10.97, 5.64, 4.62], [10.81, 9.76, 5.56], [0.17, 9.15, 1.58], [5.16, 9.29, 1.91], [1.74, 3.92, 1.73], [2.87, 3.76, 5.29], [4.88, 1.83, 2.89], [3.88, 9.5, 8.93], [4.92, 4.01, 11.18], [7.47, 4.08, 5.7], [1.8, 4.41, 8.87], [8.96, 1.74, 8.34], [8.41, 3.33, 1.64], [5.05, 6.04, 7.88], [7.01, 8.19, 5.21], [4.49, 10.82, 5.5], [1.5, 0.7, 7.85], [4.98, 2.29, 7.68], [10.84, 9.19, 9.15], [2.77, 7.59, 4.06]], "Nb": [[8.02, 10.96, 3.21], [7.48, 6.89, 10.37], [8.62, 10.3, 0.09], [1.75, 7.43, 7.26], [2.51, 7.25, 11.24], [6.06, 0.66, 11.09], [1.76, 0.22, 3.69], [2.51, 0.77, 0.22], [9.23, 6.69, 7.23], [7.18, 9.78, 8.27], [10.25, 2.28, 4.47], [5.5, 5.41, 3.08], [8.2, 7.15, 2.18], [10.88, 3.1, 10.79]], "O": [[11.08, 7.23, 7.82], [5.57, 6.75, 1.77], [7.25, 3.01, 7.67], [8.06, 0.58, 10.65], [9.68, 5.01, 6.65], [0.86, 8.12, 10.88], [4.09, 4.25, 9.07], [1.03, 9.67, 3.64], [9.04, 3.11, 10.61], [5.98, 10.52, 9.81], [10.73, 11.02, 7.58], [3.85, 0.04, 7.67], [3.45, 2.35, 0.87], [4.6, 1.82, 5.21], [8.62, 10.21, 4.79], [3.52, 11.04, 3.26], [7.01, 10.8, 1.24], [6.53, 3.77, 3.37], [2.38, 11.14, 10.03], [1.47, 11.31, 1.52], [11.13, 0.61, 4.08], [2.84, 5.37, 0.06], [3.49, 7.82, 6.67], [0.22, 4.77, 10.72], [6.22, 11.22, 3.68], [9.21, 2.1, 5.93], [7.36, 8.75, 2.94], [1.55, 9.27, 7.93], [1.99, 11.35, 5.53], [10.81, 2.98, 1.37], [8.93, 6.67, 9.28], [1.68, 5.36, 3.64], [1.32, 2.13, 11.02], [9.46, 3.93, 3.76], [0.94, 7.72, 5.5], [6.39, 5.44, 10.03], [2.23, 2.09, 3.38], [10.47, 10.45, 11.13], [2.58, 6.9, 9.1], [8.54, 8.77, 7.34], [2.27, 7.73, 1.72], [7.91, 8.27, 0.47], [7.37, 0.09, 7.64], [4.45, 11.37, 0.63], [8.53, 9.46, 9.76], [5.79, 9.27, 7.07], [7.31, 6.32, 6.81], [9.35, 10.16, 1.97], [10.0, 7.22, 2.53], [5.19, 1.86, 10.01], [6.39, 2.2, 0.93], [8.65, 1.37, 3.14], [4.57, 6.0, 4.52], [1.86, 5.5, 6.8], [5.1, 4.33, 6.45], [2.5, 2.72, 7.35], [11.23, 2.5, 8.95], [7.99, 5.75, 0.86], [7.44, 6.21, 3.7], [3.96, 8.38, 11.1], [0.31, 3.27, 5.08], [4.16, 4.27, 2.39], [6.34, 7.93, 9.31], [9.56, 7.44, 5.5], [4.82, 8.77, 4.15]]}}, "density": {"method": "The volume that VASP's r²SCAN+rVV10 gave after the learned potential's quench.", "known_error": "It was 4% from the measured density (root mean square) in 45 oxide glasses and dense films.", "g_per_cm3": 5.78}, "thermal_conductivity": {"method": "Calculated by the harmonic theory of Allen and Feldman, in r²SCAN+rVV10 without spin, by our plane-wave PAW DFT code. That relaxed the cell's atoms again at its volume, to 0.003 eV/Å, and found its force constants by perturbation theory, at 500 eV and Γ. They were interpolated to 4×4×4 wavevectors, with the long-ranged forces of the Born charges. A mode's diffusivity sums its couplings to the others by the heat flux, and we gave that sum's delta function a Gaussian's standard deviation of 0.95 meV, which is four spacings of the lower half of the modes. The modes have Bose–Einstein statistics, and the structure is frozen at every temperature. Anharmonicity, the long free paths of sound waves, any electrons' heat and a film's interfaces are left out.", "known_error": "It usually reads low, and it failed its check on films. For about 55 bulk oxide glasses at room temperature, it gave a median 0.8 of the measured value, and 0.65 to 1.1 for eight in ten. About a quarter of those were measured as diffusivities, which we multiplied by our own heat capacities. For 19 oxide and nitride films the median was 0.8 too, but that range was 0.5 to 1.6, and it predicted the changes between one laboratory's films no better than assuming none. In–Zn and In–Ga–Zn oxides read 0.45 to 0.75, and no oxide of Hf or Zr could be checked. Other temperatures are nearly unchecked, and the cold values can be much lower still, as Si₃N₄'s was at 100 K.", "at_300_k_w_per_m_k": 0.715, "along_x_y_and_z_at_300_k_w_per_m_k": [0.732, 0.658, 0.756], "by_temperature_w_per_m_k": {"100 K": 0.388, "150 K": 0.516, "200 K": 0.607, "250 K": 0.67, "300 K": 0.715, "400 K": 0.771, "500 K": 0.802, "600 K": 0.821}}, "dielectric_response": {"method": "Perturbation theory in r²SCAN+rVV10 by our DFT code, on a shifted 2×2×2 mesh, with the ions' part from the harmonic modes at Γ. One soft mode can dominate that part in a cell.", "known_error": "These weren't themselves checked against measurements. In 356 oxide cells both constants were a median 2% above those of a method in VASP, whose static constant erred by about 25% against measured oxides. That one was 1.6 to 1.8 times too high for five of nine films with much La or Zr, and only 0.4 to 0.6 of the four highest measured constants, those of Nb₂O₅, SrTa₂O₆, LaLuO₃ and a bismuth borate.", "electronic_dielectric_constant": 4.43, "static_dielectric_constant": 28.9, "mean_born_charges_e": {"La": 4.29, "Nb": 5.6, "O": -2.53}}, "run_times": ["r²SCAN+rVV10 relaxation, perturbation theory with a field and Allen–Feldman sums in our DFT code (99 atoms): 630 s on 16 vCPUs (AMD EPYC)."]}